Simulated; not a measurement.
{"formula": "LaAs2", "space_group": "P2_1/c", "property": "surface energy and band edges", "of": {"face": "(1 0 2)", "termination": "LaAs2, with LaAs2 at 1.07 Å beneath it as cut"}, "method": {"name": "r²SCAN+rVV10 on a slab, with HSE06 for the band edges that are marked so", "program": "dft", "known_error": "In our tests on ten faces, ionisation energies were on average 0.4 eV off in HSE06 and 0.8 in r²SCAN, and up to 1.1 and 1.7 too low (MgO), and seven faces' affinities 0.3 and 0.4 eV off on average, and up to 0.9 and 1.2; the surface energy is untested."}, "notes": ["The band edges given are the crystal's own.", "Broken As–As bonds may be left dangling, and a face that rebonds can have a far lower energy and other band edges.", "The surface stress is rough: in our test on one face of a metal, it went from 0.8 to 1.9 N/m with the mesh and the thickness.", "The cut breaks 18.7 La–As (3.06 to 3.28 Å) and 1.9 As–As (2.50 Å) bonds per nm², for the two new faces together.", "The slab is bare and stoichiometric. A learned potential (PET-OMat) chose its cut and starting positions, from which r²SCAN+rVV10 relaxed it, with its middle held. A reconstruction may have been missed."], "caution": "Some of these results are doubtful; see the notes after them.", "values": {"surface_energy_J_per_m2": 1.11, "ionisation_energy_eV": 3.61, "electron_affinity_eV": 3.32, "ionisation_energy_hse06_eV": 3.62, "electron_affinity_hse06_eV": 3.22, "work_function_eV": 3.3, "gap_at_face_eV": 0.0, "tensile_surface_stress_averaged_over_directions_N_per_m": 0.7, "outer_atoms_move_out_from_slab_middle_A": {"As": {"least": -0.37, "greatest": -0.05}, "La": -0.13}}, "structure": {"cell": {"a": 4.24, "b": 6.935, "c": 10.683, "beta": 106.6}, "sites": [["La", "4e", 0.0877, 0.1847, 0.361], ["As", "4e", 0.284, 0.6228, 0.4506], ["As", "4e", 0.4649, 0.15, 0.6704]], "relaxed_in": "r²SCAN+rVV10", "starting_structure": "a calculated one from the Materials Project", "slab": {"atoms": 72, "thickness_A": 16.9, "surface_cell": {"a": 6.93, "b": 15.42, "gamma": 90.0}}}, "ground_state": {"method": "r²SCAN+rVV10", "program": "dft", "energy_above_hull_meV_per_atom": 0, "magnetic_order": "none"}, "notes_on_the_results": {"notes": ["The face has states of its own at the Fermi level. Moments or a larger reconstruction could open a gap and lower the energy.", "HSE06 was run on a mesh that is coarse for a slab with no gap, so its band edges are less sure.", "The remaining notes are on the crystal's structure and ground state.", "In r²SCAN+rVV10, a gap as narrow as this crystal's is often half the real one, or less."]}, "run_times": {"this_property": ["The learned potential PET-OMat, first guess at the structure, which DFT may not use (12 atoms): 11 s on 4 vCPUs (AMD EPYC).", "The learned potential PET-OMat, screening and relaxations of candidate slabs, 3 runs (at most 128 atoms): from 40 s (1 face) to 3.6 min (16 faces) on 16 vCPUs, summing to 5.3 min.", "r²SCAN+rVV10 relaxation in a fixed cell, 8 runs (cell with vacuum): from 40 s (36 atoms, 8 k-points, 5 steps) to 3.8 min (72 atoms, 16 k-points, 7 steps) on 16 vCPUs (AMD EPYC), summing to 15 min.", "r²SCAN+rVV10 single point, 12 runs: from 9 s (12 atoms, 135 k-points) to 3.7 min (72 atoms, 30 k-points, cell with vacuum) on 16 vCPUs (AMD EPYC), summing to 13 min.", "r²SCAN+rVV10 single point with band energies (60 atoms, 15 k-points, bands at 14 k-points, cell with vacuum): 2.4 min on 16 vCPUs (AMD EPYC).", "r²SCAN+rVV10 single point with band energies, 2 runs (12 atoms, bands at 1 k-point): 14 s (48 k-points) and 17 s (72 k-points) on 4 vCPUs (AMD EPYC).", "HSE06 single point with band energies (12 atoms, 48 k-points, bands at 7 k-points): 53 s on 16 vCPUs (AMD EPYC).", "HSE06 single point (36 atoms, 6 k-points, cell with vacuum): 2.8 h on 16 vCPUs (AMD EPYC).", "HSE06 single point, 2 runs (48 atoms, cell with vacuum): 1.9 h (4 k-points) and 4.6 h (6 k-points) on 32 vCPUs (AMD EPYC).", "Together these used 262 vCPU-hours.", "These runs were for 3 cuts of its faces together."]}}